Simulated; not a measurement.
{"formula": "CaH2", "space_group": "Pnma", "property": "self-trapping of a carrier as a small polaron", "of": {"carrier": "electron"}, "method": {"name": "r²SCAN supercell at one k-point, searched from several distortions in PBEsol, with the carrier's self-interaction avoided by taking its energy from an orbital of the distorted, neutral cell and its forces from a run with a twentieth of it", "program": "VASP 6.6.1, with our DFT code for the permittivities", "known_error": "In 34 cases in oxides and halides, of which only three were free holes, it agreed with measurement on whether a carrier traps itself."}, "notes": ["A starting distortion around a single atom was calculated for Ca, and for no other element.", "The remaining notes are on the crystal's structure and ground state.", "The gap in r²SCAN is typically 20 to 30% too narrow, by our tests."], "caution": "The crystal's structure or ground state is in some doubt; see the notes after the results.", "structure": {"cell": {"a": 5.888, "b": 3.555, "c": 6.759}, "sites": [["Ca", "4c", 0.2392, 0.25, 0.1111], ["H", "4c", 0.3557, 0.25, 0.4278], ["H", "4c", 0.4737, 0.25, 0.8238]], "relaxed_in": "r²SCAN", "starting_structure": "a measured one from the Crystallography Open Database"}, "values": {"trapping_energy_eV": 0.0}, "ground_state": {"method": "r²SCAN", "program": "our DFT code", "energy_above_hull_meV_per_atom": 0, "magnetic_order": "none"}, "notes_on_the_results": {"notes": ["The supercell has 72 atoms, and its images lie 9.6 Å apart. In that cell, at one mean-value k-point, away from Γ, VASP relaxed two starting distortions with PBEsol, in which none bound the electron, and then the likeliest of them with r²SCAN. In r²SCAN, at that k-point, the undistorted cell's lowest empty orbital is 100% on Ca, counting only what lies within spheres about the atoms, which would miss much of it if it is s-like.", "No self-trapped electron was found. From the likeliest starting structure it spread too far to count as localised in both functionals, even when the forces that it exerts on the atoms were artificially increased. So the trapping energy is given as 0. A large polaron, wider than the cell, isn't ruled out.", "The remaining notes are on the crystal's structure and ground state.", "Only estimates put some other structures of this formula higher, so one may still be lower. They rest partly on a stored DFT result in VASP's r²SCAN, shifted by a fit to the scale of our DFT code's r²SCAN, and partly on a structure that a learned potential relaxed, and DFT didn't."]}, "run_times": {"this_property": ["Our DFT code, r²SCAN single point (12 atoms, 60 k-points): 5 s on 4 vCPUs (AMD EPYC).", "Our DFT code, r²SCAN DFPT Γ-point phonons, permittivity and Born charges with their ground state (12 atoms, 60 k-points, further k-points of its own for the field's response): 12 s on 16 vCPUs (AMD EPYC)."]}}